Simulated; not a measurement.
{"formula": "Sc3CuGa2", "space_group": "P4/mmm", "property": "relaxed structure and formation energy", "method": {"name": "r²SCAN", "program": "dft", "known_error": "On alloys and other crystals with few anions or none in our tests, it missed measured formation enthalpies by 0.05 eV per atom and volumes by 1.5% on average. Its competing phases and elements may have used any of our builds. Put on one zero, their energies agreed within 0.13 meV per atom in nine of ten, but about one magnetic run in fifty ended in another state."}, "notes": ["A learned potential took the relaxation's first steps, and DFT finished it. No distortion of lower symmetry was looked for, except any that an order of spins or orbitals brings, so the crystal may be unstable against one.", "The hull is built from a list of measured and predicted phases of these elements, in the same method. Most of those were relaxed by a learned potential and then loosely by DFT, which in a few left the potential's cell as it was.", "In our tests the cohesive energies of 22 transition metals missed by 0.4 eV per atom on average, and a compound carries its elements' errors in proportion.", "The states at the Fermi level are averaged over about 0.1 eV.", "A label such as Sc1 counts that element's sites, in the structure's order.", "The formation energy is relative to hcp Sc (ferromagnetic in r²SCAN, unlike the real metal; the moments lower that metal by about 40 meV per Sc atom), fcc Cu and α-Ga."], "caution": "Some of these results are doubtful; see the notes after them.", "values": {"formation_energy_eV_per_atom": -0.528, "energy_above_hull_meV_per_atom": 46, "cohesive_energy_eV_per_atom": 4.14, "band_gap_eV": 0.0, "states_at_fermi_level_per_eV_per_atom": 0.52, "unenhanced_sommerfeld_coefficient_mJ_per_K2_per_mol_of_atoms": 1.23, "density_g_per_cm3": 5.16, "volume_Å3_per_atom": 18.11, "magnetic_order": "none", "dimensions_of_bonding": 3, "is_polar": false, "nearest_neighbours_Å": {"Sc–Cu": 2.8, "Sc–Ga": 2.89}, "neighbours": {"Sc1": "8 Ga at 2.92 Å and 6 Sc (4 at 3.25 and 2 at 3.56 Å)", "Sc2": "4 Cu at 2.80 Å, 4 Ga at 2.89 Å and 6 Sc (1 at 3.20, 4 at 3.25 and 1 at 3.56 Å)", "Cu": "8 Sc at 2.80 Å, 4 Cu at 3.25 Å and 2 Ga at 3.35 Å", "Ga": "8 Sc (4 at 2.89 and 4 at 2.92 Å), 4 Ga at 3.25 Å and 1 Cu at 3.35 Å"}, "lowest_mixture_of_other_formulas": [{"formula": "Sc3Ga2", "space_group": "I4/mcm", "share_of_atoms": 0.556, "formation_energy_eV_per_atom": -0.643, "structure_is_from": "the Materials Project"}, {"formula": "ScCuGa", "space_group": "Imm2", "share_of_atoms": 0.333, "formation_energy_eV_per_atom": -0.561, "structure_is_from": "Alexandria"}, {"formula": "ScCu", "space_group": "Pm-3m", "share_of_atoms": 0.111, "formation_energy_eV_per_atom": -0.27, "structure_is_from": "the Materials Project"}], "energy_above_that_mixture_meV_per_atom": 46}, "structure": {"cell": {"a": 3.245, "c": 10.317}, "sites": [["Sc", "1a", 0, 0, 0], ["Sc", "2g", 0, 0, 0.3451], ["Cu", "1d", 0.5, 0.5, 0.5], ["Ga", "2h", 0.5, 0.5, 0.1748]], "relaxed_in": "r²SCAN", "before_relaxation": {"source": "a calculated one from the Alexandria database", "space_group": "P4/mmm", "cell": {"a": 3.221, "c": 10.653}, "sites": [["Sc", "1a", 0, 0, 0], ["Sc", "2g", 0, 0, 0.3457], ["Cu", "1d", 0.5, 0.5, 0.5], ["Ga", "2h", 0.5, 0.5, 0.1748]]}}, "notes_on_the_results": {"notes": ["Another structure of this formula, one from Alexandria in space group P-3m1, lies 14 meV per atom below the crystal. That structure has a formation energy of −0.542 eV per atom and 18.1 Å³ per atom, and is listed with 12 atoms in its primitive cell. On its own mesh of k-points, that structure's gap is zero in r²SCAN.", "No lower state came from starting with parallel or opposed spins."]}, "run_times": {"relaxation_and_ground_state": ["The learned potential PET-MAD, first guess at the structure, which DFT may not use (6 atoms): 11 s on 4 vCPUs (AMD EPYC).", "r²SCAN single point, 11 runs: from 6 s (6 atoms, 288 k-points, light settings) to 16 s (12 atoms, 144 k-points, spin-polarised, light settings) on 4 vCPUs (AMD EPYC), summing to 1.9 min.", "r²SCAN relaxation (6 atoms, 384 k-points, 4 steps): 11 s on 4 vCPUs (AMD EPYC).", "r²SCAN single point with band energies (6 atoms, 392 k-points, bands at 205 k-points): 15 s on 4 vCPUs (AMD EPYC).", "Together these used 10 vCPU-minutes."]}}